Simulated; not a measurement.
{"formula": "YSc8", "space_group": "I4/mmm", "property": "relaxed structure and formation energy", "method": {"name": "r²SCAN", "program": "dft", "known_error": "On alloys and other crystals with few anions or none in our tests, it missed measured formation enthalpies by 0.05 eV per atom and volumes by 1.5% on average. Its competing phases and elements may have used any of our builds. Put on one zero, their energies agreed within 0.13 meV per atom in nine of ten, but about one magnetic run in fifty ended in another state."}, "notes": ["A learned potential took the relaxation's first steps, and DFT finished it. No distortion of lower symmetry was looked for, except any that an order of spins or orbitals brings, so the crystal may be unstable against one.", "The hull is built from a list of measured and predicted phases of these elements, in the same method. Most of those were relaxed by a learned potential and then loosely by DFT, which in a few left the potential's cell as it was.", "In our tests the cohesive energies of 22 transition metals missed by 0.4 eV per atom on average, and a compound carries its elements' errors in proportion.", "The states at the Fermi level are averaged over about 0.1 eV.", "A label such as Sc1 counts that element's sites, in the structure's order.", "The formation energy is relative to hcp Y (ferromagnetic in r²SCAN, unlike the real metal; the moments lower that metal by about 40 meV per Y atom) and hcp Sc (ferromagnetic in r²SCAN, unlike the real metal; the moments lower that metal by about 40 meV per Sc atom).", "Our list of phases has no other structure of this formula, so none was compared.", "r²SCAN can give a metal moments that are too large, or that the real one lacks, and can choose the wrong order."], "structure": {"cell": {"a": 10.039, "c": 4.726}, "sites": [["Y", "2a", 0, 0, 0], ["Sc", "8h", 0.3283, 0.3283, 0], ["Sc", "8i", 0.3367, 0, 0]], "relaxed_in": "r²SCAN", "before_relaxation": {"source": "a calculated one from the Alexandria database", "space_group": "I4/mmm", "cell": {"a": 9.889, "c": 4.654}, "sites": [["Y", "2a", 0, 0, 0], ["Sc", "8h", 0.3299, 0.3299, 0], ["Sc", "8i", 0.3363, 0, 0]]}}, "values": {"formation_energy_eV_per_atom": 0.085, "energy_above_hull_meV_per_atom": 85, "cohesive_energy_eV_per_atom": 3.95, "band_gap_eV": 0.0, "states_at_fermi_level_per_eV_per_atom": 0.96, "unenhanced_sommerfeld_coefficient_mJ_per_K2_per_mol_of_atoms": 2.26, "density_g_per_cm3": 3.13, "volume_Å3_per_atom": 26.46, "magnetic_order": "ferromagnetic", "kind_of_order_is_decided_in_this_method": true, "net_moment_μB_per_formula_unit": 8.32, "dimensions_of_bonding": 3, "is_polar": false, "nearest_neighbours_Å": {"Sc–Sc": 3.24, "Y–Sc": 3.38}, "neighbours": {"Y": "12 Sc (4 at 3.38 and 8 at 3.40 Å) [cuboctahedron]", "Sc1": "10 Sc at 3.24 to 3.45 Å and 2 Y at 3.40 Å [cuboctahedron]", "Sc2": "11 Sc at 3.28 to 3.36 Å and 1 Y at 3.38 Å [cuboctahedron]"}, "lowest_mixture_of_other_formulas": [{"formula": "Sc", "share_of_atoms": 0.889}, {"formula": "Y", "share_of_atoms": 0.111}], "energy_above_that_mixture_meV_per_atom": 85}, "run_times": {"relaxation_and_ground_state": ["The learned potential PET-MAD, first guess at the structure, which DFT may not use (9 atoms): 10 s on 4 vCPUs (AMD EPYC).", "r²SCAN single point, 9 runs (9 atoms): from 8 s (160 k-points, light settings) to 50 s (384 k-points, spin-polarised) on 4 vCPUs (AMD EPYC), summing to 3.8 min.", "r²SCAN single point, 7 runs (spin-polarised): from 10 s (18 atoms, 80 k-points, light settings) to 67 s (36 atoms, 48 k-points, light settings) on 16 vCPUs (AMD EPYC), summing to 3.1 min.", "r²SCAN relaxation, 2 runs (spin-polarised, 4 steps): 16 s (9 atoms, 160 k-points) and 32 s (18 atoms, 80 k-points) on 16 vCPUs (AMD EPYC).", "r²SCAN single point with band energies (9 atoms, 384 k-points, bands at 129 k-points, spin-polarised): 27 s on 16 vCPUs (AMD EPYC).", "Together these used 86 vCPU-minutes."]}}